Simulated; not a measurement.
{"formula": "Mn2RhIr6", "space_group": "C2/m", "property": "magnetic ground state among collinear orders", "method": {"name": "r²SCAN", "program": "dft", "known_error": "On metals of V to Ni other than oxides and halides in our tests, it told rightly whether a magnet has a net moment or is an antiferromagnet in 82 of 96, made strong magnets' net moments 14% too large on average, and gave moments to 13 of 22 that have no magnetic order. Its competing phases and elements may have used any of our builds. Put on one zero, their energies agreed within 0.13 meV per atom in nine of ten, but about one magnetic run in fifty ended in another state."}, "notes": ["The moments are spins alone, and a site's is that within a sphere whose radius is about 0.4 of its atom's shortest bond.", "A label such as Ir1 counts that element's sites, in the structure's order.", "The values with spin–orbit coupling rest on a further run, with no atom moved and the spins started along c. All the others leave it out.", "Plain r²SCAN's moments in the antiferromagnetic metals that we tested were about right where the measured ones are large, but 1 to 2 μB too high where those are about 2 μB or less. Plain r²SCAN also gives moments, small or large, to many metals that have no magnetic order."], "caution": "Some of these results are doubtful; see the notes after them.", "values": {"magnetic_order": "antiferromagnetic", "kind_of_order_is_decided_in_this_method": true, "net_moment_μB_per_formula_unit": 0.0, "site_moments_μB": {"Mn": [3.54, -3.54], "Rh": [0.05, -0.05], "Ir1": [0.09, -0.09], "Ir2": [0.14, -0.14], "Ir3": [0.05, -0.05]}, "with_spin_orbit": {"sizes_of_spin_moments_μB": {"Mn": 3.54}}, "without_it_on_the_same_k_points": {"sizes_of_spin_moments_μB": {"Mn": 3.54}}, "list_of_orders": [{"order": "the ground state's order (spins opposed in all of the Mn–Mn pairs at 2.81 Å, none at 3.75 Å, none at 3.80 Å and all at 4.71 Å)", "energy_meV_per_magnetic_atom": -68}, {"order": "spins opposed in all of the Mn–Mn pairs at 2.81 Å, all at 3.75 Å, none at 3.80 Å and all at 4.71 Å", "energy_meV_per_magnetic_atom": -35}, {"order": "spins opposed in none of the Mn–Mn pairs at 2.81 Å, all at 3.75 Å, none at 3.80 Å and none at 4.71 Å", "energy_meV_per_magnetic_atom": -23}, {"order": "parallel spins", "energy_meV_per_magnetic_atom": 0}]}, "structure": {"cell": {"a": 11.518, "b": 3.802, "c": 6.067, "beta": 108.76}, "sites": [["Mn", "4i", 0.4446, 0, 0.6712], ["Rh", "2a", 0, 0, 0], ["Ir", "4i", 0.1097, 0, 0.6592], ["Ir", "4i", 0.2229, 0, 0.3295], ["Ir", "4i", 0.3319, 0, 0.003]], "relaxed_in": "r²SCAN", "starting_structure": "a calculated one from the Alexandria database"}, "ground_state": {"method": "r²SCAN", "program": "dft", "energy_above_hull_meV_per_atom": 27}, "notes_on_the_results": {"notes": ["By their coarse meshes of k-points, the list's energies can be several meV off.", "Spins are opposed in all of the Mn–Mn pairs at 2.77 Å and in none at 3.78 Å. The spins form (001) layers 2.0 to 3.8 Å apart, two up and two down.", "This is the lowest state found from 12 collinear starts. The list's distances and energies, per Mn, are from rougher runs with fewer k-points, on the structure relaxed from parallel spins. With the two compared states relaxed and with the full k-points, this state lies 80 meV per Mn below parallel spins. The list leaves out further states, from +10.2 up."]}}